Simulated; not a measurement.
{"formula": "SrZn11", "space_group": "I4_1/amd", "property": "electric field gradients and quadrupole couplings", "method": {"name": "r²SCAN", "program": "dft", "known_error": "In our tests on 74 crystals, 83 quadrupole couplings of various elements lay typically 10% from the measured ones, and within 25% four times in five, though small ones can be far off."}, "caution": "Some of these results are doubtful; see the notes after them.", "structure": {"origin_choice": 2, "cell": {"a": 10.594, "c": 6.801}, "sites": [["Sr", "4a", 0, 0.75, 0.125], ["Zn", "4b", 0, 0.25, 0.375], ["Zn", "8d", 0, 0, 0.5], ["Zn", "32i", 0.1231, 0.0431, 0.1817]], "relaxed_in": "r²SCAN", "starting_structure": "a measured one from the Crystallography Open Database"}, "values": {"sites": null}, "ground_state": {"method": "r²SCAN", "program": "dft", "energy_above_hull_meV_per_atom": 16, "magnetic_order": "none"}, "notes_on_the_results": {"notes": ["The gradients are for atoms at rest. Vzz is the tensor's principal value of largest size, in 10²¹ V/m², and η its asymmetry. C_Q is the size of eQVzz/h, for ⁶⁷Zn, which has spin 5/2 and Q = +122 mb (Stone, IAEA, INDC(NDS)-0833, 2021). A site's number counts its element's sites in the structure's order. None is given as a value, since a gradient at Zn didn't settle.", "The gradient at Zn1 didn't settle, since its Vzz of about −0.06 changes by 0.07 on a coarser mesh of k-points.", "At Zn2, Vzz = +3.41 towards a neighbouring Zn and η = 0.49, so ⁶⁷Zn has C_Q = 10.1 MHz and its highest NQR line at 2.89 MHz.", "At Zn3, Vzz = −2.07 towards a neighbouring Zn and η = 0.53, so ⁶⁷Zn has C_Q = 6.11 MHz and its highest NQR line at 1.75 MHz.", "Vzz at other sites: Sr −0.56.", "At another element's site that isn't called unsure, a coarser mesh of k-points may change the gradient by up to a quarter, or by 0.04 × 10²¹ V/m² where it is small."]}, "run_times": {"this_property": ["r²SCAN single point with electric field gradients, 2 runs (24 atoms): 13 s (256 k-points) and 22 s (500 k-points) on 16 vCPUs (AMD EPYC)."]}}